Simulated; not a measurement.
{"fragment": "cyclo[CH2CH2CH2CHCH2CH2CHCH]", "formula": "C8H13", "face": "PtSi(011)", "about": "Part of a network of reactions for the thermal atomic layer deposition of PtSi on itself. The slab was cut from the crystal at rev-vdW-DF2's lattice (a = 5.657, b = 3.626, c = 5.967 Å), and is 8.2 Å thick, with its lowest 50% of atoms held and Si outermost. In rev-vdW-DF2 it had the lowest surface energy of 37 endings of 9 low-index faces that aren't polar, each in its smallest cell, at chemical potentials midway between those of the film's equilibria with its two neighbouring solids. In rev-vdW-DF2's tests of this slab with Cl, CO and an adatom, a finer k-mesh than the energies' moved an energy of adsorption by up to 0.02 eV (1.4%), and more held layers by 0.11 eV (9.7%), where the percentages are of those energies' mean size.", "method": "Plane-wave PAW DFT. rev-vdW-DF2 made the structures and vibrations, from starts that learned potentials proposed, and r²SCAN+rVV10, optB88-vdW and RPBE are single points on those structures. optB88-vdW is close kin to rev-vdW-DF2, so their agreement shows little, and RPBE has no dispersion, so it binds large fragments too weakly. A star marks what is adsorbed. Each fragment is alone in its cell on a clean face, where a film that grows is crowded and rough. Energies are electronic, with no zero-point energy unless they say so. The slab is Pt48Si48, with its lowest 48 atoms held, in a cell of 1.58 nm² by 25 Å, with a dipole correction. Its k-mesh is 2×2 shifted for structures and 2×2 shifted for energies, which are extrapolated from a Gaussian smearing of 0.2 eV. Each energy had a search for lower electronic states. rev-vdW-DF2's also tested for a magnet, and the other methods have spin only where it found one. Free molecules and solids were relaxed in rev-vdW-DF2 too, in cells and meshes of their own, and each method has one cutoff for them and the slab. Atoms count as bonded within 1.22 times the sum of their covalent radii plus 0.1 Å, and hollows of different stacking aren't told apart. Wavenumbers are with the slab held still, so by the reduced mass the stretch of a bond to one of its atoms is too low, by up to about half where that atom is much the lighter.", "search": "The learned potential PET-MAD relaxed 112 starts, which were made by docking it at random sites. It then tried 96 changes to the lowest. Another learned potential relaxed 144 more starts. DFT relaxed 5 of the proposed structures.", "known_errors": ["Against 9 binding energies of H, O and small molecules on Ru, Rh and Ir, derived from measurements, the mean absolute error was 0.33 eV (29% of the mean size) in rev-vdW-DF2, 0.49 (43%) in r²SCAN+rVV10, 0.33 (29%) in optB88-vdW and 0.29 (25%) in RPBE. In rev-vdW-DF2, all of them were too strong. RPBE's error is mostly that of NH₃ and two alkanes, which it binds too weakly or not at all. In rev-vdW-DF2, 7 differences between them of over 0.2 eV (0.61 on average) were 25% off, and 100% had the right sign. So rev-vdW-DF2 missed our pass mark (0.2 eV and 25%, with differences under 50% off and 85% right in sign). Trends between faces are barely tested. No measured case had a halogen, a precursor or a large ligand, or was on Mo or a compound.", "A random 75 early fragments were searched again, about three times as hard and from another seed. In rev-vdW-DF2 that found a state over 0.1 eV lower (3% of a mean formation energy) in 6 of them, by at most 0.8 eV. The larger ones among them had had about 50 to 65 starts on PET-MAD, where later ones have 112."], "first_starts_that_became_something_else_on_PET-MAD": {"[CH]1[CH2][CH2][CH]2[CH2][CH2][CH2][CH]12*": 13, "[CH]1[CH2][CH2][CH2][CH]2[CH2][CH2][CH]12*": 7, "cyclo[CCH2CH2CH2CH2CH2CH2CH]*": 4, "cyclo[CH2CH2CHCH2CH2CHCHCH]* + H*": 2, "others": 3}, "formation_energy_eV": {"reaction": "8 CH4(g) → cyclo[CH2CH2CH2CHCH2CH2CHCH]* + 9.5 H2(g)", "rev-vdW-DF2": 5.4, "r²SCAN+rVV10": 5.92, "optB88-vdW": 5.38, "RPBE": 8.1, "range": "2.72 eV, 44% of their mean size (0.54 eV without RPBE)", "signs": "agree"}, "in_rev-vdW-DF2": {"bonded": "C to 1 Pt; C to 1 Si (×2)", "bonds_to_the_slab_Å": {"C1–Pt(s)": [2.29], "C3–Si(s)": [1.91], "C14–Si(s)": [1.9]}, "own_bonds_Å": {"C1–C3": 1.55, "C3–C5": 1.53, "C5–C8": 1.53, "C8–C11": 1.53, "C11–C14": 1.54, "C14–C16": 1.53, "C1–C19": 1.53, "C16–C19": 1.53}, "bader_charge_e": -1.22, "bader_charges_e": {"C1": -0.12, "C3": -0.61, "C5": 0.05, "C8": 0.03, "C11": 0.04, "C14": -0.64, "C16": 0.04, "C19": 0.05}, "work_function_eV": {"clean": 5.07, "with_it": 4.57}, "d_band_centre_of_the_bonded_atoms_when_clean_eV": -3.52, "largest_move_of_a_slab_atom_Å": 0.16, "poses_and_their_eV_above_it_on_the_structures_mesh": [["C to 1 Pt; C to 1 Si (×2)", 0.0], ["C to 1 Pt; C to 1 Si (×2)", 0.14], ["C to 1 Si (×3)", 0.34]], "structure_Å": "C1 0.00 0.00 1.37; H2 0.13 -1.08 1.21; C3 -1.49 0.22 1.75; H4 -1.90 -0.76 2.05; C5 -1.89 1.22 2.84; H6 -1.39 0.93 3.79; H7 -2.96 1.04 3.02; C8 -1.70 2.72 2.61; H9 -2.38 3.24 3.31; H10 -2.07 2.99 1.60; C11 -0.31 3.34 2.83; H12 0.03 3.10 3.85; H13 -0.46 4.43 2.81; C14 0.85 3.03 1.86; H15 1.52 3.91 1.89; C16 1.74 1.83 2.21; H17 2.53 1.75 1.44; H18 2.27 2.05 3.15; C19 1.07 0.47 2.36; H20 0.62 0.40 3.37; H21 1.87 -0.29 2.34; Pt(s) 0.25 0.67 -0.81; Si(s) -2.06 0.45 -0.05; Si(s) 0.43 3.02 0.00"}, "run_times": ["a search for a fragment's poses with the learned potential PET-MAD (117 atoms): 607 s on 16 vCPUs (AMD EPYC).", "relaxations with a learned potential, and not DFT (117 atoms): 20 s on one shared H100.", "rev-vdW-DF2 relaxation of a slab, 6 runs (96 to 117 atoms): 43 to 859 s each on 16 vCPUs (AMD EPYC, Intel Xeon).", "rev-vdW-DF2 single point on a slab, with a search for lower electronic states, 3 runs (96 to 117 atoms): 25 to 963 s each on 16 vCPUs (AMD EPYC, Intel Xeon).", "r²SCAN+rVV10 single point on a slab, with a search for lower electronic states, 2 runs (96 to 117 atoms): 137 to 212 s each on 16 vCPUs (AMD EPYC).", "optB88-vdW single point on a slab, with a search for lower electronic states, 2 runs (96 to 117 atoms): 42 to 50 s each on 16 vCPUs (AMD EPYC).", "RPBE single point on a slab, with a search for lower electronic states, 2 runs (96 to 117 atoms): 25 to 47 s each on 16 vCPUs (AMD EPYC, Intel Xeon).", "rev-vdW-DF2 force constants of an adsorbate by finite differences in the DFT code, 4 runs (117 atoms): 619 to 1,704 s each on 16 vCPUs (AMD EPYC, Intel Xeon)."]}